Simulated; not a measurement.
{"formula": "KAgPb2", "space_group": "Cmcm", "property": "optical response and colour of a metal", "method": {"name": "r²SCAN", "program": "dft", "known_error": "In our tests on 21 metals, its reflectance near 633 nm missed the measured one by 4 percentage points in the median, but by 19 to 28 in copper, TiN and AuAl₂, and in an earlier test by 38 in VN."}, "notes": ["The spectrum is that of independent particles, without local fields or spin–orbit coupling. The free electrons' damping isn't calculated, but taken as 0.1 eV. The transitions between bands are smeared by 0.1 eV, and their lifetimes, which would smooth peaks and dips, are left out.", "A reflectance is a flat surface's at normal incidence, and the colour is that of its mirror reflection in daylight. They and ε are means over polarisations. The film is free-standing and has that mean ε, and the sunlight is AM1.5G. The sphere is far smaller than the wavelength, and a value for a range is a mean over photon energy.", "r²SCAN puts the filled d bands of Ag too high, so any transitions from them begin too low, in a true metal by some tenths of an eV.", "The lowest plasmon is taken as the first energy at which ε₁ rises through zero with an ε₂ under 2, or under 5 if that zero is sharp. The strongest peak of energy loss can lie far higher. Over 8 eV ε₁ often grazes zero, so the plasmon can be many eV wide, and another zero could have counted. Its energy hasn't been tested against measurement."], "values": {"unscreened_plasma_energy_of_free_electrons_eV": 3.27, "least_unscreened_plasma_energy_over_polarisations_eV": 2.71, "polarisation_of_plasmon_and_onset": "along a", "lowest_plasmon_eV": 10.03, "interband_onset_eV": null, "reflectance_percent": {"450 nm": 58, "550 nm": 52, "633 nm": 51, "650 nm": 52}, "permittivity_at_633_nm": {"ε1": 1.3, "ε2": 20}, "interband_ε2": {"0.5 eV": 14, "0.75 eV": 21, "1 eV": 18, "1.25 eV": 22, "1.5 eV": 24, "2 eV": 19, "3 eV": 14, "5 eV": 3.4}, "colour_CIELAB": {"L*": 78, "a*": -1, "b*": -5, "C*": 5}, "sunlight_absorbed_by_an_opaque_piece_percent": 47, "daylight_through_a_10_nm_film_percent": 23, "width_of_hyperbolic_range_eV": 0.0, "absorption_of_a_small_sphere_in_water_um2_per_um3": {"400 to 700 nm": 14, "700 to 1350 nm": 5.1}, "mean_interband_ε2_from_800_to_2500_nm": 20}, "structure": {"cell": {"a": 4.815, "b": 12.443, "c": 8.11}, "sites": [["K", "4c", 0, 0.0615, 0.25], ["Ag", "4c", 0, 0.7888, 0.25], ["Pb", "8f", 0, 0.3497, 0.0535]], "relaxed_in": "r²SCAN", "starting_structure": "a calculated one from the Alexandria database"}, "ground_state": {"method": "r²SCAN", "program": "dft", "energy_above_hull_meV_per_atom": 32, "magnetic_order": "none"}, "notes_on_the_results": {"notes": ["The free electrons' plasma energy is 3.27 eV (3.6 along a, 2.7 along b and 3.4 along c). The plasmon is given for light polarised along a, where the crystal conducts best. That polarisation's ε₁ first rises through zero at 0.95 eV, but with an ε₂ of 14 that is too damped to count as a plasmon. The lowest zero that is sharp, or has little loss, is the plasmon at 10.03 eV. By axis, the lowest plasmons are: none under 8 eV (a zero at 0.95 eV is too damped) along a, 7.95 eV (a zero at 0.56 eV is too damped) along b and none under 8 eV (a zero at 0.52 eV is too damped) along c.", "Up to 8 eV, the mean ε₂ of the transitions between bands has a local peak of 25 at 1.6 eV. For light polarised along a, the ε₂ of the transitions between bands is already over 1 at 0.3 eV, the lowest energy that is looked at, so no onset is given. A clear window, in which it stays under 1 just above the plasmon, is looked for only where the plasmon lies under 5 eV.", "At 633 nm, by axis, ε is 9.9 + 15i along a, 2.2 + 14i along b and −8.2 + 29i along c. Depending on the polarisation, it reflects 44% along a, 46% along b and 65% along c, a contrast of 21 points.", "The absorption of a small sphere of it in water has no strong, clear peak between 0.5 and 5 eV, but rises to 146 μm² per μm³ by 5 eV. The sphere's plasmon needs ε₁ near −3.5 and a small ε₂.", "From 1.68 eV to 2.58 eV, ε₁ is negative for one polarisation and positive for another, and that is the widest of several such stretches. But to count as hyperbolic it has to be larger in size than ε₂ in both, and no such range is 0.05 eV wide. Within that stretch it comes nearest at 2.29 eV, where ε is 9.7 + 21i along a, 7.1 + 15i along b and −10 + 22i along c."]}, "run_times": {"this_property": ["r²SCAN single point with independent-particle optics (8 atoms, 240 k-points, 60-point k-mesh for the optics, 123 bands, k·p interpolation between the k-points): 1.8 min on 4 vCPUs (Intel Xeon)."]}}